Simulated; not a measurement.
{"formula": "AuIn7", "space_group": "Fm-3m", "property": "orbital make-up of the electronic states", "method": {"name": "r²SCAN, with Löwdin's projections of the states", "program": "our DFT code", "known_error": "In our tests on 61 crystals, our DFT code and VASP agreed within 0.05 eV on a centre and 1 point on a share nine times in ten, but another choice of orbitals often changes a share by 10 to 60% of itself, and typically moves a centre by 0.1 eV, or by 0.3 for an early metal's d and 0.7 for a metal's p."}, "notes": ["Our DFT code projects the states on free atoms' orbitals, made orthogonal by Löwdin's method, and our own script averages over energy, so counts and shares are approximate.", "A shell's centre is the mean energy of the middle 80% of its filled states, over all its element's atoms, and its marks are the means around their 10% and 90% points. Its count includes its share of the bonds, so a formally empty shell has one too.", "Energies are from the Fermi level, and states are counted down to −12 eV, or −17 for In 5s and In 5p. A shell may have gaps between its marks, so its centre is a mean and needn't be a level. Weight in a distant band can pull a mark far out, and the centre too.", "Densities of states are of both spins, and are converged to about 5%, except beside narrow peaks and in dips. Those at the Fermi level are averaged over about 0.1 eV, so beside a steep edge they take in its tail.", "The rest of the states lies in shells that aren't named, such as most elements' outer s, or in no orbital, as between the atoms. Most metals' empty p shells aren't projected on, so their neighbours' counts and shares take in part of that weight.", "These states are calculated without spin–orbit coupling, which would split Au 5d and In 5p."], "structure": {"cell": {"a": 9.246}, "sites": [["Au", "4a", 0, 0, 0], ["In", "4b", 0.5, 0.5, 0.5], ["In", "24d", 0, 0.25, 0.25]], "relaxed_in": "r²SCAN", "starting_structure": "a calculated one from the Alexandria database"}, "values": {"filled_shells": {"Au 5d": {"electrons_per_atom": 9.7, "centre_eV": -4.15, "lower_mark_eV": -5.0, "upper_mark_eV": -3.0}, "In 5s": {"electrons_per_atom": 1.3, "centre_eV": -4.55, "lower_mark_eV": -8.6, "upper_mark_eV": -0.9}, "In 5p": {"electrons_per_atom": 1.8, "centre_eV": -3.8, "lower_mark_eV": -8.0, "upper_mark_eV": -0.6}}, "states_at_the_fermi_level_per_eV_per_atom": 0.37, "mean_states_per_eV_per_atom_in_ranges_from_the_fermi_level": {"−1.5 to 0 eV": 0.41, "−0.3 to 0 eV": 0.41, "0 to 0.3 eV": 0.35, "0 to 1.5 eV": 0.42}, "shares_at_the_fermi_level_percent": {"In 5p": 62, "In 5s": 28, "Au 5d": 3, "the rest": 8}, "states_at_the_fermi_level_per_eV_per_atom_of_its_element": {"Au 5d": 0.079, "In 5s": 0.12, "In 5p": 0.26}}, "ground_state": {"method": "r²SCAN", "program": "our DFT code", "energy_above_hull_meV_per_atom": 121, "magnetic_order": "none"}, "notes_on_the_results": {"notes": ["Within 1.5 eV of the Fermi level the density of states, per eV and atom and averaged over about 0.1 eV, is highest (0.51) at −0.40 eV. Within 1.5 eV of the Fermi level it is lowest (0.33) at −1.10 eV."]}, "run_times": {"this_property": ["Our DFT code, r²SCAN single point with density of states (8 atoms, 7×7×7 k-mesh, 12×12×12 k-mesh for the density of states): 38 s on 4 vCPUs (Intel Xeon)."]}}